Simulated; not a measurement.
{"formula": "C14H14O5", "space_group": "P-1", "property": "refractive index and optical absorption", "method": {"name": "r²SCAN+rVV10 by independent particles, moved to HSE06's gap, without excitons, local fields, phonons or spin–orbit coupling", "program": "dft", "known_error": "In our tests on three crystals of molecules or rare-gas atoms the refractive index was 6 to 9% too high, partly because their relaxed cells are denser than the measured ones."}, "notes": ["Local fields, which are strong in a molecule or a molecular ion, would lower the index most along its bonds, and can halve the birefringence, though they hardly changed a carbonate's.", "The onsets rest on HSE06's gap, which is too narrow in such crystals, and leave out excitons, which lower a real edge and so take back much of that error, or reverse it. In our two tests, that gap lay 0.3 and 0.4 eV above the measured edge of absorption.", "Coordinates of k are in the reciprocal axes of the conventional cell.", "The remaining notes are on the crystal's structure and ground state.", "In a crystal of molecules, the gap in r²SCAN+rVV10 was typically 35 to 45% narrower than by G₀W₀ in our tests."], "structure": {"cell": {"a": 6.847, "b": 9.345, "c": 9.947, "alpha": 64.51, "beta": 80.52, "gamma": 85.93}, "sites": [["C", "2i", -0.0055, 0.2563, 0.4876], ["C", "2i", 0.0577, 0.7348, 0.9166], ["C", "2i", 0.1134, 0.3917, 0.3569], ["C", "2i", 0.1245, 0.1122, 0.5605], ["C", "2i", 0.2196, 0.6391, 0.9159], ["C", "2i", 0.2628, 0.7851, 0.039], ["C", "2i", 0.2922, 0.4339, 0.4064], ["C", "2i", 0.3005, 0.8687, 0.1198], ["C", "2i", 0.3027, 0.1566, 0.6057], ["C", "2i", 0.3511, 0.6713, 0.9935], ["C", "2i", 0.3658, 0.2241, 0.8009], ["C", "2i", 0.4227, 0.2888, 0.4741], ["C", "2i", 0.4366, 0.986, 0.2573], ["C", "2i", 0.4539, 0.8698, 0.1929], ["H", "2i", 0.0191, 0.4959, 0.3105], ["H", "2i", 0.074, 0.7034, 0.4272], ["H", "2i", 0.0798, 0.2478, 0.1279], ["H", "2i", 0.0414, 0.0198, 0.6596], ["H", "2i", 0.1258, 0.7796, 0.5514], ["H", "2i", 0.1671, 0.3555, 0.2662], ["H", "2i", 0.1814, 0.0632, 0.4799], ["H", "2i", 0.1817, 0.9509, 0.1245], ["H", "2i", 0.2382, 0.5556, 0.8662], ["H", "2i", 0.2423, 0.4801, 0.4905], ["H", "2i", 0.38, 0.5265, 0.3109], ["H", "2i", 0.4506, 0.6819, 0.4882], ["H", "2i", 0.4956, 0.6225, 0.0145], ["H", "2i", 0.48, 0.2429, 0.3908], ["O", "2i", 0.0805, 0.8234, 0.9879], ["O", "2i", 0.2313, 0.2061, 0.7231], ["O", "2i", 0.3083, 0.0866, 0.2392], ["O", "2i", 0.324, 0.3108, 0.8638], ["O", "2i", 0.4208, 0.016, 0.6629]], "relaxed_in": "r²SCAN+rVV10", "starting_structure": "a measured one from the Crystallography Open Database"}, "values": {"refractive_index_at_long_wavelengths": 1.82, "electronic_permittivity": 3.36, "refractive_index_at_589_nm": 1.95, "refractive_index_at_589_nm_by_polarisation": {"at 56° from c": 1.57, "at 46° from a": 1.8, "at 37° from c": 2.47}, "birefringence_at_long_wavelengths": 0.581, "birefringence_at_589_nm": 0.899, "abbe_number": 4.8, "onset_of_direct_absorption_at_1_per_μm_eV": 2.85, "onset_above_band_gap_eV": 0.0, "onset_of_direct_absorption_at_10_per_μm_eV": 2.86, "direct_absorption_at_589_nm_per_μm": 0, "efficiency_of_an_ideal_solar_cell_0.5_μm_thick_by_direct_absorption_percent": 6.3}, "ground_state": {"method": "r²SCAN+rVV10", "program": "dft", "energy_above_hull_meV_per_atom": 214, "magnetic_order": "none"}, "notes_on_the_results": {"notes": ["Every transition is moved up by 0.61 eV, which makes the least direct gap 2.85 eV, as in HSE06. That is also its band gap.", "The transition across r²SCAN+rVV10's least direct gap, at the zone-boundary point k = (0.5, 0, 0.5), is allowed: its Kane energy 2|p|²/m is 1.69 eV, as a mean over polarisations.", "Some polarisation reaches 1 per μm at 2.85 eV, and each has done so by 4.66 eV. But they don't all reach it at once until 4.93 eV.", "Up to 10 eV, the mean ε₂, smoothed by 0.1 eV, has 5 peaks, of which the lowest in energy and the most prominent are 5.0 at 3.0 eV, 3.5 at 3.5 eV, 1.6 at 5.5 eV and 1.7 at 7.4 eV.", "The mean indices, the absorption, its onsets and the efficiency are from n and k averaged over the three principal polarisations, whose permittivities are the eigenvalues of the complex tensor. The electronic permittivity is the mean of those eigenvalues in the static limit, and so needn't be the mean index squared.", "Sunlight (AM1.5G) offers 2.7 mA/cm² above the band gap of 2.85 eV, of which a film 500 nm thick on a mirror, with no reflection at its front, absorbs 2.7. With only the radiative loss of a perfect absorber with that gap, a film's efficiency would be 6.3%.", "At photon energies where a polarisation has a negative ε₁ and an ε₂ under 0.05, it reflects light and hardly absorbs it, so its k counts as zero in the absorption, the onsets and the efficiency.", "The remaining notes are on the crystal's structure and ground state.", "Its volume ends 8% smaller than in the measured structure from which it began. The calculation leaves out thermal and zero-point expansion."]}, "run_times": {"this_property": ["HSE06 single point with band energies (66 atoms, 24 k-points, bands at 5 k-points): 88 s on 32 vCPUs (Intel Xeon).", "r²SCAN+rVV10 single point with independent-particle optics (66 atoms, 36 k-points, 247 bands, k·p interpolation between the k-points): 87 s on 16 vCPUs (Intel Xeon).", "r²SCAN+rVV10 single point with independent-particle optics (66 atoms, 36 k-points, 1 k-point for the optics, 83 empty bands): 26 s on 16 vCPUs (AMD EPYC).", "Together these used 77 vCPU-minutes."]}}